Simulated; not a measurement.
{"formula": "Ho2O2(CN2)", "space_group": "P-3m1", "property": "Seebeck coefficient against doping and temperature", "of": {"carriers": "electrons"}, "method": {"name": "Boltzmann equation at a constant relaxation time, on HSE06's bands without spin–orbit coupling, as our own script fitted them to its levels and r²SCAN's", "program": "Our DFT code and BoltzTraP2 26.3.1", "known_error": "In our only tests with gaps over 1 eV in r²SCAN, on three oxides and TiCoSb, whose gaps reach 2.2 eV, it fell short of all 14 measured coefficients, typically by a third. Those tests were with spin–orbit coupling. Our checks add no k-points between the lines that a note describes, so a value can occasionally be off by several times what they show, above all where many bands cross near an edge, as in a supercell."}, "notes": ["Each mass is that of one parabolic band with as many electrons and the same conductivity or Seebeck coefficient.", "The values without an axis are for grains of all orientations side by side.", "While one sign of carrier conducts, the coefficient depends on how the relaxation time changes with energy, and not on its length. The second set of values has scattering in proportion to the density of states, which in doped crystals missed measurements by more, nearly always falling short, and sometimes had the wrong sign.", "Doping only moves the Fermi level in the static crystal's bands, which is crude at 10²¹ per cm³. Phonon drag and polarons are left out, and whether the crystal can be so doped or so heated isn't calculated.", "The remaining notes are on the crystal's structure and ground state.", "Ho is calculated as trivalent, with its 4f electrons held in the core, so their moment and levels are left out. Its PAW file is pslibrary's, regenerated with an added f projector that was set by agreement with VASP.", "The gap in r²SCAN is usually too narrow, but the 4f levels that are left out, above all Pr's and Tb's, can really lie inside a wide gap, and make the real one narrower still."], "caution": "Some of these results are doubtful; see the notes after them.", "structure": {"cell": {"a": 3.679, "c": 8.131}, "sites": [["Ho", "2d", "1/3", "2/3", 0.3233], ["C", "1a", 0, 0, 0], ["O", "2d", "1/3", "2/3", 0.6026], ["N", "2c", 0, 0, 0.1509]], "relaxed_in": "r²SCAN", "starting_structure": "a calculated one from the Materials Project"}, "values": {"net_doping_per_cm3": [1e+18, 1e+19, 1e+20, 1e+21], "seebeck_coefficient_microvolt_per_K": {"300 K": [-452, -259, -98, -26], "600 K": [-548, -351, -169, -60], "900 K": [-608, -411, -222, -93]}, "seebeck_coefficient_with_scattering_by_density_of_states_microvolt_per_K": {"300 K": [-403, -211, -60, 11], "600 K": [-490, -294, -116, 2], "900 K": [-544, -347, -160, -14]}, "seebeck_coefficient_by_axis_microvolt_per_K": {"a": {"300 K": [-454, -261, -101, -27], "600 K": [-553, -357, -175, -62], "900 K": [-615, -418, -229, -95]}, "c": {"300 K": [-444, -250, -83, -15], "600 K": [-522, -324, -136, -32], "900 K": [-567, -369, -177, -56]}}, "conductivity_over_relaxation_time_1e18_per_ohm_m_s": {"300 K": [0.04, 0.39, 3.7, 27], "600 K": [0.037, 0.37, 3.5, 27], "900 K": [0.034, 0.34, 3.3, 25]}, "conductivity_over_relaxation_time_by_axis_1e18_per_ohm_m_s": {"a": {"300 K": [0.048, 0.48, 4.6, 38], "600 K": [0.046, 0.46, 4.5, 37], "900 K": [0.044, 0.44, 4.3, 35]}, "c": {"300 K": [0.023, 0.23, 1.9, 5.4], "600 K": [0.019, 0.19, 1.6, 5.5], "900 K": [0.015, 0.15, 1.3, 5.4]}}, "fermi_level_above_the_conduction_band_bottom_eV": {"300 K": [-0.07, 0.0, 0.1, 0.4], "600 K": [-0.2, -0.08, 0.07, 0.38], "900 K": [-0.35, -0.17, 0.03, 0.35]}, "conductivity_mass_in_electron_masses": {"300 K": [0.71, 0.72, 0.76, 1.0], "600 K": [0.76, 0.77, 0.8, 1.1], "900 K": [0.83, 0.83, 0.86, 1.1]}, "seebeck_mass_in_electron_masses": {"300 K": [0.73, 0.73, 0.76, 0.87], "600 K": [0.76, 0.76, 0.79, 1.0], "900 K": [0.81, 0.81, 0.83, 1.1]}, "highest_power_factor_over_relaxation_time_1e10_W_per_m_K2_s": {"300 K": 3.7, "600 K": 11, "900 K": 22}, "doping_at_that_power_factor_per_cm3": {"300 K": 6e+19, "600 K": 2e+20, "900 K": 1e+21}, "seebeck_coefficient_at_that_power_factor_microvolt_per_K": {"300 K": -129, "600 K": -132, "900 K": -93}, "with_a_coefficient_of_at_least_100_microvolt_per_K": {"highest_power_factor_over_relaxation_time_1e10_W_per_m_K2_s": {"900 K": 21}, "doping_at_that_power_factor_per_cm3": {"900 K": 8e+20}, "seebeck_coefficient_at_that_power_factor_microvolt_per_K": {"900 K": -101}}, "gap_of_these_bands_eV": 5.21}, "ground_state": {"method": "r²SCAN", "program": "our DFT code", "energy_above_hull_meV_per_atom": 0, "magnetic_order_without_4f_moments": "none"}, "notes_on_the_results": {"notes": ["The bands are r²SCAN's, corrected by a fit to HSE06's own levels at 60 k-points. Near the edges the fit misses a point that is left out of it by about 2 meV, on average.", "The bands have a gap of 5.21 eV, against a gap of 4.37 eV in r²SCAN. The 4f electrons of Ho are held in the core. That leaves out their moments, which would scatter the carriers, and their levels, which may lie in the gap and trap them.", "Within 0.3 eV of their bottom, the conduction bands have minima at Γ (one valley).", "These bands leave out spin–orbit coupling, which our DFT code can't give with the PAW files that we made to hold 4f in the core. It would change the coefficient wherever it splits or moves a band's edge. In VASP's r²SCAN, the bands have a gap of 4.36 eV with it, and a gap of 4.39 eV without.", "The sums count the calculated bands' states within 1.2 eV of the band edges, with BoltzTraP2's limit on the Fermi function's argument (fd._FD_XMAX) set to 60. For the second set, our script finds the mean squared velocity at each energy in bins of 0.005 meV, on up to eight randomly shifted k-meshes.", "BoltzTraP2 interpolated the bands from 488 k-points that symmetry leaves distinct, and misses further points near the edges by about 2 meV. The crystal's lattice planes lie up to 8.1 Å apart, so each k-point near a band edge was put on a line of 20 across the zone, at right angles to those planes. As a check, the sums were repeated with lines of half as many, and with a Fourier series that is smoother from one line to the next, each time with other random shifts. That changes the given tables of Seebeck coefficients and conductivities by 1% or less, with a coefficient's size taken as at least 86 μV/K and at most 500.", "The highest power factor is sought among the dopings of 10¹⁷ to 10²¹ per cm³ that give the coefficient the carriers' own sign, and leave the Fermi level within 0.5 eV of the gap. At 900 K it is still rising at one of those limits. At 900 K its coefficient is under 100 μV/K in size, so the carriers' own conduction of heat would leave a poor thermoelectric.", "The remaining notes are on the crystal's structure and ground state.", "An estimate puts this formula's other structure higher. It rests on a stored DFT result in VASP's r²SCAN, shifted by a fit to the scale of our DFT code's r²SCAN. Only the shift depends on a structure that a learned potential relaxed."]}, "run_times": {"this_property": ["Our DFT code, r²SCAN single point with band energies, 4 runs (7 atoms, 108 k-points): from 5 s (bands at 12 k-points) to 9 s (bands at 119 k-points) on 4 vCPUs (AMD EPYC), summing to 26 s.", "Gaussian-process model of a hybrid's correction to the bands, 3 runs: 1 s each on 4 vCPUs (AMD EPYC), summing to 3 s.", "Our DFT code, HSE06 single point with band energies, 2 runs (7 atoms, 75 k-points, light settings): 84 s (bands at 20 k-points) and 2.1 min (bands at 28 k-points) on 16 vCPUs (AMD EPYC).", "Our DFT code, r²SCAN single point with band energies, 2 runs (7 atoms, 108 k-points): 9 s (bands at 169 k-points) and 10 s (bands at 168 k-points) on 16 vCPUs (Intel Xeon).", "BoltzTraP2, band interpolation and Boltzmann transport, 3 runs (7 atoms, 5 bands): from 16 s (248 irreducible k-points) to 20 s (488 irreducible k-points) on 4 vCPUs (AMD EPYC), summing to 55 s.", "BoltzTraP2, band interpolation and search for valleys (7 atoms, 5 bands, 157 irreducible k-points): 3 s on 4 vCPUs (AMD EPYC).", "Together these used 67 vCPU-minutes."]}}